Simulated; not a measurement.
{"formula": "Bi(SO3)F", "space_group": "P2_1/m", "property": "electronic permittivity and Born charges", "method": {"name": "HSE06 perturbation theory, with the ions held, on the structure from r²SCAN", "program": "dft", "known_error": "In our tests of HSE06 on 19 crystals without moments, the electronic permittivity was typically 2% from the measured one, and at worst 35% too low."}, "notes": ["Those differ slightly, which adds to the error of any difference between the runs, and can by itself fail a check.", "The indices and the reflectance, at normal incidence, hold well below the gap and above the vibrations, and the polarisability is by Clausius and Mossotti's relation. A single permittivity is a mean over directions, and the single index and the reflectance follow from the mean electronic permittivity. The principal indices are listed lowest first, and the birefringence is their spread.", "Tensors have x along a and y in the plane of a and b, and a Born tensor is that of the atom at its site's listed position, with a row for each direction of the field. An element's sites are numbered in the structure's order.", "The structure's stability wasn't tested in HSE06.", "The values leave out spin–orbit coupling.", "The remaining notes are on the crystal's structure and ground state.", "With spin–orbit coupling a gap in r²SCAN is usually too narrow, so it needn't be nearer the real one than the gap without."], "caution": "Some of these results are doubtful; see the notes after them.", "values": {"electronic_permittivity": 3.17, "refractive_index": 1.78, "principal_refractive_indices": [1.644, 1.834, 1.852], "birefringence": 0.208, "reflectance_below_the_gap": 0.079, "electronic_polarisability_Å3_per_formula_unit": 10.4, "electronic_permittivity_tensor": [[2.7, 0, 0.01], [0, 3.37, 0], [0.01, 0, 3.43]], "born_charges_e": [{"site": "Bi", "mean": 4.86, "tensor": [[4.23, 0, 0.09], [0, 5.26, 0], [0.41, 0, 5.07]]}, {"site": "S", "mean": 2.88, "tensor": [[1.45, 0, -0.18], [0, 3.24, 0], [-1.26, 0, 3.95]]}, {"site": "O1", "mean": -1.85, "tensor": [[-1.09, 0, 0.35], [0, -0.76, 0], [1.95, 0, -3.71]]}, {"site": "O2", "mean": -2.17, "tensor": [[-0.61, -0.01, -0.16], [-0.4, -3.6, -1.04], [-0.53, -0.6, -2.31]]}, {"site": "F", "mean": -1.54, "tensor": [[-3.37, 0, 0.07], [0, -0.55, 0], [-0.04, 0, -0.69]]}]}, "structure": {"cell": {"a": 4.555, "b": 7.05, "c": 6.488, "beta": 89.46}, "sites": [["Bi", "2e", 0.0908, 0.25, 0.1566], ["S", "2e", 0.8598, 0.25, 0.6674], ["O", "2e", 0.1033, 0.25, 0.5039], ["O", "4f", 0.0569, 0.5838, 0.1866], ["F", "2e", 0.6208, 0.25, 0.1953]], "relaxed_in": "r²SCAN", "starting_structure": "a calculated one, made by putting other elements into a structure from the Materials Project or the Crystallography Open Database and relaxing it with the learned potential PET-OMat"}, "ground_state": {"method": "r²SCAN", "program": "dft", "energy_above_hull_meV_per_atom": 105, "magnetic_order": "none"}, "notes_on_the_results": {"notes": ["The field's k-mesh was a little too coarse. So HSE06's response is corrected by two thirds of the change that r²SCAN shows from that mesh to a converged one, since HSE06's electronic permittivity changed by about that share in our tests. Uncorrected, the mean electronic permittivity is 3.11.", "The remaining notes are on the crystal's structure and ground state.", "Without spin–orbit coupling, a wide gap in r²SCAN of an oxide of Bi is typically within about 10% of the measured edge of absorption."]}, "run_times": {"this_property": ["HSE06 single point (12 atoms, 12 k-points): 8 s on 16 vCPUs (Intel Xeon).", "HSE06 DFPT permittivity and Born charges with their ground state (12 atoms, 12 k-points): 4.4 min on 16 vCPUs (Intel Xeon).", "r²SCAN DFPT permittivity and Born charges with their ground state (12 atoms, 12 k-points): 81 s on 4 vCPUs (Intel Xeon).", "r²SCAN DFPT permittivity and Born charges with their ground state (12 atoms, 48 k-points, further k-points of its own for the field's response): 61 s on 4 vCPUs (Intel Xeon 6975P-C).", "Together these used 82 vCPU-minutes."]}}